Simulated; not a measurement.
{"formula": "RbPb2YF8", "space_group": "Pmmm", "property": "band gap", "method": {"name": "HSE06, without phonons or spin–orbit coupling, but for the values that name the coupling", "program": "dft", "known_error": "In our tests on ten halides of Tl or Pb, HSE06 without spin–orbit coupling missed the measured gap by 0.3 eV on average, either way."}, "notes": ["The change that spin–orbit coupling makes to the gap is from HSE06 made self-consistent with it.", "In our tests on five halides of Tl or Pb, HSE06's gap with the coupling was 0.4 to 1.0 eV narrower than the measured one.", "Coordinates of k are in the reciprocal axes of the conventional cell."], "values": {"band_gap_eV": 5.69, "gap_type": "indirect", "valence_top_at": "zone-boundary point k = (0.5, 0.5, 0.5)", "conduction_bottom_at": "zone-boundary point k = (0, 0.5, 0)", "least_direct_gap_eV": 5.9, "least_direct_gap_at": "zone-boundary point k = (0, 0.5, 0)", "band_gap_with_spin_orbit_eV": 5.32, "least_direct_gap_with_spin_orbit_eV": 5.54}, "structure": {"cell": {"a": 4.085, "b": 6.031, "c": 8.227}, "sites": [["Rb", "1a", 0, 0, 0], ["Pb", "2t", 0.5, 0.5, 0.2467], ["Y", "1c", 0, 0, 0.5], ["F", "2o", 0.5, 0.2878, 0], ["F", "2p", 0.5, 0.2025, 0.5], ["F", "4u", 0, 0.2428, 0.2913]], "relaxed_in": "r²SCAN", "starting_structure": "a calculated one from the Alexandria database"}, "ground_state": {"method": "r²SCAN", "program": "dft", "energy_above_hull_meV_per_atom": 38, "band_gap_eV": 4.8, "band_gap_with_spin_orbit_eV": 4.43, "magnetic_order": "none"}, "run_times": {"this_property": ["HSE06 single point with band energies, 2 runs (12 atoms): 9 s (16 k-points, bands at 1 k-point) and 17 s (45 k-points, bands at 8 k-points) on 16 vCPUs (Intel Xeon).", "HSE06+SOC single point with band energies (12 atoms, 16 k-points, bands at 1 k-point): 25 s on 16 vCPUs (Intel Xeon).", "Together these used 14 vCPU-minutes."]}}